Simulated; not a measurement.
{"formula": "K2In2B2P4O16(OH)2", "space_group": "P-1", "property": "effective masses", "method": {"name": "r²SCAN without spin–orbit coupling or phonons, as the bare bands' conductivity masses, averaged over each edge's carriers at 300 K", "program": "The DFT code and BoltzTraP2 26.3.1", "known_error": "We have no test on bands as narrow as its holes', whose masses depend strongly on the functional, and whose real carriers often hop as small polarons, while in our tests the electrons' masses of 12 semiconductors were 8% off HSE06's."}, "notes": ["A carrier's mass is the harmonic mean over directions.", "The distance to the next band is the least at one k-point, among the states within 0.1 eV of the edge.", "Values are capped at 50 mₑ. A heavier mass is only rough, and the interpolation's noise can make it far too light.", "Coordinates of k are in the reciprocal axes of the conventional cell.", "The remaining notes are on the crystal's structure and ground state.", "The gap in r²SCAN is typically 20 to 30% too narrow, by our tests."], "structure": {"cell": {"a": 5.273, "b": 8.216, "c": 8.475, "alpha": 88.57, "beta": 79.77, "gamma": 87.03}, "sites": [["K", "2i", 0.2207, 0.3252, 0.1127], ["In", "2i", 0.2245, 0.8071, 0.2001], ["H", "2i", 0.0686, 0.8648, 0.5227], ["B", "2i", 0.3927, 0.7347, 0.5572], ["P", "2i", 0.282, 0.9332, 0.8118], ["P", "2i", 0.3058, 0.4254, 0.6981], ["O", "2i", 0.0229, 0.9785, 0.7578], ["O", "2i", 0.0583, 0.3699, 0.7996], ["O", "2i", 0.2392, 0.8058, 0.9481], ["O", "2i", 0.2205, 0.8157, 0.4569], ["O", "2i", 0.2449, 0.6045, 0.6496], ["O", "2i", 0.3689, 0.3239, 0.5423], ["O", "2i", 0.4129, 0.0811, 0.8557], ["O", "2i", 0.4694, 0.5853, 0.2108], ["O", "2i", 0.4669, 0.849, 0.6682]], "relaxed_in": "r²SCAN", "starting_structure": "a calculated one from the Materials Project"}, "values": {"electron_mass_mₑ": 0.62, "electron_masses_by_direction_mₑ": {"at 19° from [1−11]": 0.51, "at 24° from [10−1]": 0.63, "at 17° from [011]": 0.76}, "electron_density_of_states_mass_mₑ": 0.61, "effective_density_of_conduction_states_at_300_K_per_cm3": 1.2e+19, "conduction_bottom_at": "Γ", "distance_to_the_next_conduction_band_eV": 1.16, "hole_mass_mₑ": 9.4, "hole_masses_by_direction_mₑ": {"at 4° from a": 4.8, "at 9° from [01−1]": 10, "at 14° from [1−1−1]": "over 50"}, "hole_density_of_states_mass_mₑ": 8.8, "effective_density_of_valence_states_at_300_K_per_cm3": 6.5e+20, "valence_top_at": "zone-boundary point k = (0, 0.5, 0)", "distance_to_the_next_valence_band_eV": 0.02}, "ground_state": {"method": "r²SCAN", "program": "dft", "energy_above_hull_meV_per_atom": 0, "magnetic_order": "none"}, "notes_on_the_results": {"notes": ["Holes, whose edge lies at the zone-boundary point k = (0, 0.5, 0): 4.84 mₑ at 4° from a, 10.3 at 9° from [01−1] and 67 at 14° from [1−1−1], with a harmonic mean of 9.41. Their density-of-states mass, with all bands and valleys, is 8.77 mₑ. At the edge's own wavevector, the next band lies 0.19 eV lower. Among the states within 0.1 eV of the edge, that vertical distance falls to about 0.02 eV."]}, "run_times": {"this_property": ["r²SCAN single point with band energies, 5 runs (30 atoms, 32 k-points): from 17 s (bands at 82 k-points) to 59 s (bands at 320 k-points) on 16 vCPUs (AMD EPYC), summing to 2.6 min.", "BoltzTraP2, band interpolation and Boltzmann transport (30 atoms, 8 bands, 610 irreducible k-points): 6 s on 4 vCPUs (AMD EPYC).", "Together these used 42 vCPU-minutes."]}}